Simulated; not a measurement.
{"formula": "SnVSe2", "space_group": "P6_3/mmc", "property": "Mössbauer parameters", "of": {"nucleus": "119Sn"}, "method": {"name": "r²SCAN", "program": "dft", "known_error": "In our tests its isomer shifts missed 27 measured ones by 0.12 mm/s on average, and its splittings were typically a quarter off, and too large for tin(II)."}, "notes": ["The parameters are for atoms at rest. Velocities are for the γ ray of 23.87 keV. The splitting has the sign of eQVzz, for the excited level's tabulated quadrupole moment Q of −132 mb (Stone, IAEA, INDC(NDS)-0833, 2021).", "The hyperfine field rests on the calculated magnetic order, leaves out its orbital and dipolar parts, and isn't given as a value. At Sb in Pd₂MnSb it was 15% too large (Phys. Rev. C 13, OSTI 7362589).", "The isomer shift is against CaSnO₃ or SnO₂, from the density at the nucleus by a straight line that is fitted to the measured shifts of 27 sites. How well it ranks similar crystals hasn't been tested.", "Spin–orbit coupling is left out, which can move the gradients at and beside Sn. In our tests it moved some heavy elements' by next to nothing, and Bi's in Bi₂Se₃ by over half.", "The gradients are those of the magnetic state, whose order, uneven filling of the orbitals or slight distortion can give a site a gradient or an asymmetry that the structure's symmetry forbids.", "The remaining notes are on the crystal's structure and ground state.", "Without a U, r²SCAN can turn an insulating sulfide or selenide with moments into a metal, as r²SCAN did GaV₄S₈ in our tests, though most such metals had no gap in HSE06 either.", "r²SCAN can give a metal moments that are too large, or that the real one lacks, and can choose the wrong order."], "caution": "The crystal's structure or ground state is in some doubt; see the notes after the results.", "structure": {"cell": {"a": 3.412, "c": 17.936}, "sites": [["Sn", "2a", 0, 0, 0], ["V", "2c", "1/3", "2/3", 0.25], ["Se", "4e", 0, 0, 0.1642]], "relaxed_in": "r²SCAN", "starting_structure": "a calculated one, made by putting other elements into a structure from the Materials Project or the Crystallography Open Database and relaxing it with the learned potential PET-OMat"}, "values": {"sites": {"Sn": {"isomer_shift_mm_per_s": 3.1, "quadrupole_splitting_mm_per_s": -1.07, "Vzz_1e21_V_per_m2": 12.9, "asymmetry": 0.08, "Vzz_axis": "along c (towards a neighbouring Se)", "contact_hyperfine_field_T": null}}}, "ground_state": {"method": "r²SCAN", "program": "dft", "energy_above_hull_meV_per_atom": 134, "magnetic_order": "antiferromagnetic"}, "notes_on_the_results": {"notes": ["At Sn, a coarser mesh of k-points changes the quadrupole splitting by 0.11 mm/s.", "At Sn the calculation gives a contact hyperfine field of size 2.1 T.", "By Löwdin's projections, Sn's valence shell holds 1.74 s and 2.11 p electrons, of which the p orbital along the axis of Vzz holds 0.58 electrons, and the two across it 0.76 each on average. These counts move charge from anions to cations, so they compare only between sites with like neighbours, and to about 0.03 electron. In our tests an imbalance of under 0.2 electron followed the gradient poorly. In a few test crystals an s electron was worth about +3.6 mm/s of shift, and a p electron −0.4.", "The remaining notes are on the crystal's structure and ground state.", "In its magnetic order, a distortion strains the crystal by up to 0.9% and shifts atoms by up to 0.08 Å, which is averaged out in the structure that is given."]}, "run_times": {"this_property": ["r²SCAN single point with electric field gradients, 2 runs (16 atoms, spin-polarised): 76 s (240 k-points) and 1.8 min (540 k-points) on 16 vCPUs.", "r²SCAN single point (16 atoms, 240 k-points, spin-polarised): 91 s on 16 vCPUs (AMD EPYC).", "Together these used 74 vCPU-minutes."]}}